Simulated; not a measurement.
{"material": "amorphous SiO₂/largely crystalline HfO₂ with an oxide layer of Tl, at 3.6×10¹⁴ cations/cm²", "family": "thinner and thicker dipole layers between amorphous silica and largely crystalline hafnia", "design": {"dopant": "Tl", "codopant": null, "share": 50, "cations": 4}, "added_cations_1e14_per_cm2": {"Tl": 3.63}, "method": "Learned potentials made this structure. NEP89 quenched the two films, and PET-MAD relaxed them, and then, with every mass set to 25 u, melted the middle of the stack at 5000 K, held it at 3200 K for 4.5 ps, cooled it to 1400 K in 9 ps and then to 100 K, and relaxed it. r²SCAN at 500 eV (PAW, Γ point, dipole correction) then relaxed it for up to 12 steps, towards 0.12 eV/Å. Atoms tagged 0 stayed where the potentials put them, and those tagged 2 moved as one body. The undoped stacks' and crystalline oxides' values were calculated beforehand in the DFT code, with the same PAW files. A threshold shift is the vacuum step of a blank, which is the same stack with a layer of HfO₂, less this stack's. The blank's layer has as many cations as this one. What HSE06 adds to the blank is taken from a blank with eight. No cell was tested for whether bonds still join the silica to the hafnia.", "check_against_measurements": "At this dose the method failed its check. With La, Al and Y, mean shifts from the blank were 0.165 V off, where predicting no shift gives 0.166, though the three came out in the measured order. From the stack with no layer, which wasn't the check's zero, they were 0.05 V off. The measured values were interpolated or scaled from other doses, and the other elements and quantities are unchecked at this one. No measured shift was compared for Tl.", "limits": "There is no silicon channel, gate metal or fixed charge, and the layer was put at the interface by hand. The potentials have no explicit long-range electrostatics. PET-MAD's energies favour large dipoles more than r²SCAN's do, so it probably exaggerates differences between layers. The slab's free faces can set its gap. The melt's height is fixed by an assumed volume for each oxide, which the added thickness mostly repeats.", "note": "This is one small glass. Its step scatters from glass to glass by 0.6 to 1.2 V, depending on the layer, so only the mean of many is a prediction. A state's shares are as the DFT code divides it among the atoms, and another division would give other shares.", "zero_of_the_shifts": "The blank only adds HfO₂ to HfO₂, which should shift nothing, yet its vacuum step lies 0.21 ± 0.05 V from that of the stack with no layer, for an unknown cause. So the zero of these shifts is unsure by about that much, and those from the blank were mostly more negative than the measured ones.", "threshold_shift_of_all_cells_V": {"mean": -0.675, "standard_error": 0.078, "cells": 127, "mean_from_the_stack_with_no_layer": -0.463}, "r2SCAN": {"vacuum_step_hafnia_less_silica_eV": -0.704, "slab_gap_eV": 3.925, "highest_filled_state_shares": {"Si": 0.02, "O": 0.67, "Hf": 0.02, "Tl": 0.29}, "lowest_empty_state_shares": {"Si": 0.01, "O": 0.38, "Hf": 0.16, "Tl": 0.46}, "threshold_shift_V": -0.882, "largest_force_left_eV_per_angstrom": 0.239, "dopants": {"Tl": {"effective_coordination_number": 2.83, "oxygen_bond_angstrom": 2.596, "share_of_its_oxygens_on_Si": 0.42, "share_of_its_oxygens_on_Hf": 0.67}}, "Si_O_Si_bridges": 45, "oxygens_on_one_Si": 6, "O_O_bonds": 0}, "structure_from_the_learned_potentials": {"cell_angstrom": [10.5, 10.5, 28.0], "elements": "Si Si Si Si O Si O O O O O O O O Si O Si O O O O Si Si O Si O Si Si O Si O Si O O Si O O Si Si O Si O O O Si O Si O O O O O O O O Si O O O Si O O O O O O Si O O O Si O O O O Hf Hf Hf O O Hf O Hf O Hf O O Hf O O Hf Hf O O Hf Hf O O Hf Hf O O O O Hf O O Hf O Hf O O Hf O O O O O O O Hf O O O O Hf Hf O O O O O Hf Hf O O O O O O O O Hf Hf Tl Tl Tl O O Tl", "tags": "101101010100101010011001100100000010100100011100110111110010110101011110122222222111122111122121111111221112212121212212111211212211122212122222111111", "positions_angstrom": [[6.816, 10.045, 14.074], [0.029, 0.477, 6.323], [4.304, 1.168, 11.089], [1.417, 1.064, 9.98], [0.359, 4.674, 5.684], [9.351, 2.474, 11.061], [9.82, 3.483, 7.706], [8.773, 1.153, 11.791], [0.684, 6.24, 7.893], [7.096, 9.689, 12.443], [0.181, 1.954, 5.671], [3.672, 9.9, 7.975], [10.302, 7.546, 10.106], [10.15, 7.222, 5.694], [4.524, 3.808, 9.618], [7.643, 7.976, 5.772], [10.306, 6.168, 9.23], [6.54, 6.491, 7.57], [8.519, 3.264, 5.403], [4.906, 10.393, 10.271], [1.397, 8.219, 12.241], [5.299, 6.483, 8.582], [2.772, 0.63, 7.373], [2.678, 2.62, 15.197], [8.412, 10.083, 11.544], [7.267, 3.893, 7.625], [9.726, 9.904, 8.844], [2.902, 4.805, 11.755], [4.418, 3.445, 8.074], [9.18, 8.419, 6.199], [9.658, 9.838, 5.523], [4.358, 3.107, 6.504], [4.987, 6.878, 5.492], [2.139, 1.494, 8.601], [0.061, 4.894, 11.842], [1.559, 10.446, 6.531], [2.981, 6.351, 11.392], [0.732, 6.16, 6.263], [6.57, 6.749, 5.982], [5.239, 7.976, 9.245], [3.713, 6.039, 6.154], [9.44, 8.628, 7.818], [3.912, 6.239, 7.758], [2.654, 1.035, 11.02], [4.186, 9.234, 9.385], [4.009, 4.315, 12.826], [8.556, 4.02, 8.58], [9.779, 0.637, 7.767], [5.993, 0.626, 16.82], [10.035, 6.343, 12.4], [2.232, 6.563, 5.762], [0.325, 2.136, 10.487], [5.389, 5.237, 9.67], [9.485, 9.014, 12.16], [8.401, 3.068, 9.883], [10.441, 7.797, 11.719], [7.074, 5.351, 5.332], [8.817, 5.601, 8.903], [4.58, 1.289, 12.662], [9.993, 3.36, 6.094], [0.387, 5.053, 10.262], [4.093, 8.376, 12.579], [3.708, 4.437, 5.806], [0.584, 10.159, 9.733], [3.584, 1.677, 6.415], [1.481, 4.467, 12.489], [7.146, 3.866, 6.0], [3.087, 4.061, 10.328], [2.906, 8.642, 10.164], [8.468, 9.907, 9.915], [2.905, 7.959, 11.654], [5.812, 2.971, 5.77], [2.45, 4.916, 17.054], [0.776, 6.742, 22.615], [7.779, 6.741, 22.608], [4.279, 0.123, 21.138], [6.028, 2.787, 22.238], [7.778, 0.124, 21.139], [6.028, 4.258, 20.846], [9.53, 6.786, 20.653], [9.527, 2.787, 22.245], [2.825, 0.183, 16.779], [4.562, 9.673, 16.381], [9.683, 9.396, 17.596], [9.802, 7.381, 18.605], [6.029, 6.785, 20.652], [9.529, 4.258, 20.854], [5.714, 1.694, 18.568], [4.346, 10.466, 19.005], [4.35, 5.902, 19.013], [7.702, 9.616, 17.256], [7.779, 5.372, 21.135], [7.774, 3.935, 22.666], [1.216, 8.087, 18.591], [0.778, 5.374, 21.141], [7.959, 4.863, 17.194], [7.722, 0.433, 18.952], [7.072, 2.991, 17.749], [9.736, 1.088, 18.366], [2.392, 2.916, 17.129], [9.508, 3.702, 12.134], [4.065, 2.625, 18.144], [2.525, 1.538, 20.656], [2.527, 9.511, 20.854], [4.2, 2.714, 13.978], [0.697, 5.679, 19.069], [0.86, 0.211, 19.075], [0.776, 0.125, 21.141], [6.03, 1.535, 20.655], [6.134, 6.917, 18.549], [2.524, 6.789, 20.657], [0.494, 2.457, 17.632], [4.278, 5.373, 21.137], [6.361, 5.874, 16.823], [4.28, 6.74, 22.611], [7.854, 8.091, 18.693], [9.527, 9.509, 20.849], [4.279, 3.932, 22.664], [5.587, 3.213, 15.185], [6.029, 9.507, 20.848], [7.311, 2.246, 15.731], [8.496, 3.806, 15.563], [8.727, 0.996, 16.588], [0.778, 1.492, 22.616], [5.92, 8.523, 17.266], [2.473, 6.411, 18.439], [2.528, 2.786, 22.241], [7.149, 1.116, 14.127], [7.777, 9.183, 22.666], [0.775, 9.184, 22.666], [9.419, 6.258, 17.011], [7.669, 5.541, 19.069], [2.483, 9.704, 18.478], [2.527, 8.037, 22.242], [4.279, 9.182, 22.665], [0.778, 3.935, 22.668], [7.789, 9.279, 15.15], [7.778, 1.492, 22.615], [5.296, 9.677, 14.563], [4.277, 1.49, 22.61], [2.528, 4.259, 20.852], [9.527, 1.538, 20.659], [6.028, 8.035, 22.238], [9.527, 8.036, 22.239], [4.408, 5.952, 15.344], [6.025, 7.16, 12.313], [10.367, 10.081, 15.069], [3.39, 8.12, 17.387], [5.04, 2.479, 10.396], [0.287, 5.025, 15.234]]}, "structure_after_r2SCAN": {"cell_angstrom": [10.5, 10.5, 28.0], "elements": "Si Si Si Si O Si O O O O O O O O Si O Si O O O O Si Si O Si O Si Si O Si O Si O O Si O O Si Si O Si O O O Si O Si O O O O O O O O Si O O O Si O O O O O O Si O O O Si O O O O Hf Hf Hf O O Hf O Hf O Hf O O Hf O O Hf Hf O O Hf Hf O O Hf Hf O O O O Hf O O Hf O Hf O O Hf O O O O O O O Hf O O O O Hf Hf O O O O O Hf Hf O O O O O O O O Hf Hf Tl Tl Tl O O Tl", "tags": "101101010100101010011001100100000010100100011100110111110010110101011110122222222111122111122121111111221112212121212212111211212211122212122222111111", "positions_angstrom": [[6.989, 10.615, 14.063], [0.029, 0.477, 6.323], [4.343, 1.191, 11.099], [1.455, 1.062, 9.989], [0.359, 4.674, 5.684], [9.481, 2.547, 11.054], [9.82, 3.483, 7.706], [9.006, 1.204, 11.814], [0.684, 6.24, 7.893], [7.177, 10.073, 12.495], [0.181, 1.954, 5.671], [3.672, 9.9, 7.975], [10.284, 7.561, 10.099], [10.15, 7.222, 5.694], [4.549, 3.83, 9.611], [7.643, 7.976, 5.772], [10.311, 6.169, 9.239], [6.54, 6.491, 7.57], [8.519, 3.264, 5.403], [4.941, 10.404, 10.274], [1.399, 8.282, 12.22], [5.299, 6.483, 8.582], [2.772, 0.63, 7.373], [3.49, 3.076, 15.174], [8.507, 10.182, 11.549], [7.267, 3.893, 7.625], [9.726, 9.904, 8.844], [3.074, 4.899, 11.778], [4.418, 3.445, 8.074], [9.18, 8.419, 6.199], [9.658, 9.838, 5.523], [4.358, 3.107, 6.504], [4.987, 6.878, 5.492], [2.139, 1.494, 8.601], [0.204, 4.936, 11.872], [1.559, 10.446, 6.531], [3.118, 6.462, 11.466], [0.732, 6.16, 6.263], [6.57, 6.749, 5.982], [5.235, 7.985, 9.229], [3.713, 6.039, 6.154], [9.44, 8.628, 7.818], [3.912, 6.239, 7.758], [2.695, 1.011, 11.021], [4.204, 9.257, 9.388], [4.309, 4.444, 12.708], [8.556, 4.02, 8.58], [9.779, 0.637, 7.767], [6.516, 1.3, 16.769], [10.124, 6.366, 12.418], [2.232, 6.563, 5.762], [0.426, 2.215, 10.432], [5.437, 5.24, 9.652], [9.442, 8.991, 12.152], [8.456, 3.1, 9.915], [10.453, 7.817, 11.712], [7.074, 5.351, 5.332], [8.817, 5.601, 8.903], [4.672, 1.423, 12.636], [9.993, 3.36, 6.094], [0.442, 5.092, 10.274], [4.063, 8.616, 12.622], [3.708, 4.437, 5.806], [0.581, 10.176, 9.745], [3.584, 1.677, 6.415], [1.645, 4.56, 12.511], [7.146, 3.866, 6.0], [3.139, 4.155, 10.338], [2.923, 8.681, 10.17], [8.481, 9.974, 9.923], [2.933, 8.065, 11.69], [5.812, 2.971, 5.77], [3.034, 5.425, 17.05], [1.36, 7.444, 22.565], [8.363, 7.444, 22.558], [4.863, 0.825, 21.087], [6.612, 3.49, 22.188], [8.362, 0.827, 21.089], [6.612, 4.96, 20.795], [10.114, 7.489, 20.602], [10.111, 3.489, 22.194], [3.305, 0.936, 16.908], [5.026, 10.326, 16.502], [10.229, 10.09, 17.48], [10.36, 8.017, 18.546], [6.614, 7.488, 20.602], [10.113, 4.96, 20.804], [6.314, 2.356, 18.524], [4.935, 11.126, 18.954], [4.929, 6.583, 18.947], [8.22, 10.298, 17.188], [8.363, 6.075, 21.085], [8.358, 4.637, 22.615], [1.746, 8.719, 18.528], [1.363, 6.077, 21.09], [8.56, 5.525, 17.088], [8.29, 1.128, 18.87], [7.622, 3.655, 17.602], [10.302, 1.717, 18.237], [3.036, 3.367, 17.066], [9.664, 3.732, 12.158], [4.678, 3.313, 18.17], [3.109, 2.24, 20.605], [3.111, 10.213, 20.804], [4.943, 2.982, 13.892], [1.264, 6.329, 19.014], [1.393, 0.862, 19.041], [1.36, 0.827, 21.091], [6.614, 2.237, 20.605], [6.731, 7.561, 18.489], [3.108, 7.491, 20.607], [1.086, 3.048, 17.502], [4.862, 6.076, 21.086], [6.973, 6.551, 16.745], [4.864, 7.442, 22.56], [8.438, 8.765, 18.62], [10.111, 10.212, 20.799], [4.863, 4.635, 22.613], [6.191, 3.997, 15.04], [6.613, 10.209, 20.798], [7.825, 2.916, 15.637], [9.063, 4.431, 15.468], [9.252, 1.649, 16.442], [1.362, 2.195, 22.566], [6.456, 9.201, 17.296], [3.04, 7.016, 18.362], [3.112, 3.489, 22.191], [7.017, 1.754, 14.064], [8.361, 9.886, 22.615], [1.359, 9.887, 22.616], [10.016, 6.924, 16.917], [8.294, 6.198, 18.987], [3.002, 10.33, 18.547], [3.111, 8.74, 22.192], [4.863, 9.884, 22.614], [1.362, 4.637, 22.618], [8.142, 10.051, 15.068], [8.362, 2.194, 22.564], [5.547, 10.122, 14.635], [4.861, 2.193, 22.56], [3.112, 4.962, 20.802], [10.112, 2.24, 20.608], [6.613, 8.738, 22.188], [10.111, 8.738, 22.188], [4.995, 6.244, 15.273], [6.066, 7.513, 12.363], [10.856, 10.589, 14.969], [3.905, 8.801, 17.394], [5.057, 2.483, 10.344], [1.011, 5.75, 15.26]]}, "run_times": ["melt and quench of 2 cells with the learned potential PET-MAD, 64 runs (150 atoms): 1,851 to 4,333 s each on 4 vCPUs (AMD EPYC, Intel Xeon).", "r²SCAN relaxation, 127 runs (150 atoms): 107 to 1,980 s each on 16 vCPUs (AMD EPYC, Intel Xeon).", "HSE06 single point, 4 runs (150 atoms): 478 to 861 s each on 16 vCPUs (AMD EPYC, Intel Xeon)."]}